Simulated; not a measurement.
{"formula": "C12H8CoN2O6", "space_group": "C2/c", "property": "effective masses", "method": {"name": "r²SCAN+rVV10 without spin–orbit coupling or phonons, as the bare bands' conductivity masses, averaged over each edge's carriers at 300 K", "program": "The DFT code and BoltzTraP2 26.3.1"}, "notes": ["A carrier's mass is the harmonic mean over directions.", "The distance to the next band is the least at one k-point, among the states within 0.1 eV of the edge.", "The masses are averaged over magnetic domains.", "The moments are held in their order, which a real crystal may have lost at 300 K. Another order, even of nearly the same energy, can halve or double a heavy mass.", "Values are capped at 50 mₑ. A heavier mass is only rough, and the interpolation's noise can make it far too light.", "The remaining notes are on the crystal's structure and ground state.", "Without a U, the gap in r²SCAN+rVV10 of a compound with moments on an open d shell can be several times too narrow.", "r²SCAN+rVV10 can choose the wrong magnetic order, or give one to a crystal that really has none."], "caution": "Some of these results are doubtful; see the notes after them.", "values": {"electron_mass_mₑ": 6.8, "electron_masses_by_direction_mₑ": {"at 19° from [101]": 3.9, "along b": 7.9, "at 15° from [10−1]": 19}, "electron_mass_within_layers_mₑ": 5.5, "electron_density_of_states_mass_mₑ": 7.9, "effective_density_of_conduction_states_at_300_K_per_cm3": 5.6e+20, "distance_to_the_next_conduction_band_of_its_spin_eV": 0.0, "hole_mass_mₑ": "over 50", "hole_masses_by_direction_mₑ": {"along b": 37, "along [101]": "over 50", "at 4° from [10−1]": "over 50"}, "hole_mass_within_layers_mₑ": "over 50", "hole_density_of_states_mass_mₑ": 22, "effective_density_of_valence_states_at_300_K_per_cm3": 2.5e+21, "distance_to_the_next_valence_band_of_its_spin_eV": 0.0}, "structure": {"cell": {"a": 13.872, "b": 5.447, "c": 15.014, "beta": 95.16}, "sites": [["N", "8f", 0.1619, 0.2509, 0.3695], ["H", "8f", 0.0691, 0.3268, 0.4655], ["H", "8f", 0.1245, 0.0231, 0.0614], ["H", "8f", 0.1752, 0.305, 0.1351], ["H", "8f", 0.2413, 0.3417, 0.7222], ["Co", "4e", 0, 0.4241, 0.25], ["C", "8f", 0.0273, 0.0802, 0.7075], ["C", "8f", 0.1246, 0.2013, 0.4479], ["C", "8f", 0.1574, 0.0054, 0.4994], ["C", "8f", 0.231, 0.147, 0.9724], ["C", "8f", 0.232, 0.1062, 0.3405], ["C", "8f", 0.2328, 0.4097, 0.1093], ["O", "8f", 0.0473, 0.128, 0.1772], ["O", "8f", 0.0473, 0.2834, 0.6751], ["O", "8f", 0.1308, 0.4434, 0.3223]], "relaxed_in": "r²SCAN+rVV10", "starting_structure": "a measured one from the Crystallography Open Database"}, "ground_state": {"method": "r²SCAN+rVV10", "program": "dft", "energy_above_hull_meV_per_atom": 314, "magnetic_order": "antiferromagnetic"}, "notes_on_the_results": {"notes": ["Holes: 37.2 mₑ along b, 150 along [101] and 9000 at 4° from [10−1], with a harmonic mean of 89. Within the layers the mass runs from 37.2 mₑ along b to 150 along [101], with a harmonic mean of 60, or 42.6 with the heavier counted as 50. Their density-of-states mass, with all bands and valleys, is 21.6 mₑ. Two bands of one spin meet at the edge, to within 5 meV.", "The gap of these bands, 1.17 eV, is well under HSE06's, 2.57, but HSE06 can overstate the gaps of such compounds, so either may be the nearer.", "The magnetic cell is twice as large as the crystal's primitive cell. That folds the bands, so the next band can be the same one, brought from another wavevector."], "on_the_method": {"known_error": "We have no test on magnets or on bands as narrow as its electrons' and holes', whose masses depend strongly on the functional, and whose real carriers often hop as small polarons."}}, "run_times": {"this_property": ["r²SCAN+rVV10 single point with band energies, 8 runs (116 atoms, 48 k-points, spin-polarised): from 97 s (bands at 1 k-point) to 7.1 min (bands at 160 k-points) on 16 vCPUs (AMD EPYC), summing to 44 min.", "BoltzTraP2, band interpolation and Boltzmann transport (116 atoms, 20 bands, 442 irreducible k-points): 6 s on 4 vCPUs (AMD EPYC).", "Together these used 12 vCPU-hours."]}}